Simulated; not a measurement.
{"formula": "K", "space_group": "Im-3m", "property": "plasma frequency and Fermi velocity", "method": {"name": "r²SCAN", "program": "The DFT code and BoltzTraP2 26.3.1", "known_error": "In our tests on 28 metals, its plasma frequencies missed the measured ones by 13% in the median and were mostly too high, most of all in the magnets Fe and FeSn, at 1.7 and 2.6 times the measured."}, "notes": ["BoltzTraP2 interpolated the bands from 256 irreducible k-points. The sums over the Fermi surface are at 300 K, without spin–orbit coupling. The plasma frequency is Drude's, unscreened. All electrons are taken to have one mean free path λ, which isn't calculated. Correlations that make electrons heavier are left out."], "caution": "The crystal's structure or ground state is in some doubt; see the notes after the results.", "values": {"plasma_frequency_eV": 4.22, "rms_fermi_velocity_1e5_m_per_s": 8.32, "resistivity_times_mean_free_path_1e-16_ohm_m2": 22.9}, "measured": ["Measured: plasma energy 3.84 eV (300 K, extrapolated from infrared, Drude fit from infrared).", "Measured: plasma energy 3.9 eV."], "structure": {"cell": {"a": 5.346}, "sites": [["K", "2a", 0, 0, 0]], "relaxed_in": "r²SCAN", "starting_structure": "a measured one from the Crystallography Open Database"}, "ground_state": {"method": "r²SCAN", "program": "dft", "energy_above_hull_meV_per_atom": 0, "magnetic_order": "none"}, "notes_on_the_results": {"notes": ["On their own k-mesh, these sums have 0.75 states per eV and atom at the Fermi level.", "The remaining notes are on the crystal's structure and ground state.", "Its volume ends 6% larger than in the measured structure from which it began, which is beyond the usual error."]}, "run_times": {"this_property": ["r²SCAN single point with band energies, 5 runs (1 atom, 9×9×9 k-mesh): from 5 s (bands at 47 k-points) to 8 s (bands at 320 k-points) on 4 vCPUs (AMD EPYC), summing to 34 s.", "BoltzTraP2, band interpolation and Boltzmann transport, 3 runs (1 atom, 1 band): from 6 s (47 irreducible k-points) to 7 s (256 irreducible k-points) on 4 vCPUs (AMD EPYC), summing to 19 s.", "Together these used 3.5 vCPU-minutes."]}}